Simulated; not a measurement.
{"formula": "Rb2FeSe2", "space_group": "Ibam", "property": "band gap", "method": {"name": "HSE06, without phonons or spin–orbit coupling", "program": "dft", "known_error": "In our tests on 44 magnetic insulators of 3d metals, HSE06 missed the measured gap, mostly an edge of absorption, by 0.7 eV on average, and was usually too wide."}, "notes": ["Whether the gap is direct is judged in the zone of the magnetic cell, which is twice as large as the crystal's primitive cell and folds its bands.", "HSE06 can open a false gap in a magnetic chalcogenide, pnictide or intermetallic compound of V, Cr, Fe, Co or Ni that is really a metal, or make a real gap far too wide: in one of our tests three times the measured one.", "Excitations within a partly filled d shell can absorb light far below this gap.", "The remaining notes are on the crystal's structure and ground state.", "r²SCAN+rVV10 can choose the wrong magnetic order, or give one to a crystal that really has none.", "r²SCAN puts the magnetic metals Cr, Fe and Co too low in energy beside many of their compounds, so this crystal's energy above the hull may be too high."], "caution": "Some of these results are doubtful; see the notes after them.", "structure": {"cell": {"a": 7.233, "b": 13.647, "c": 6.299}, "sites": [["Rb", "8j", 0.1638, 0.353, 0], ["Fe", "4a", 0, 0, 0.25], ["Se", "8j", 0.1842, 0.1002, 0]], "relaxed_in": "r²SCAN+rVV10", "starting_structure": "a calculated one from the Alexandria database"}, "values": {"band_gap_eV": 2.85, "gap_type": "indirect", "least_direct_gap_eV": 2.89}, "ground_state": {"method": "r²SCAN+rVV10", "program": "dft", "energy_above_hull_meV_per_atom": 17, "band_gap_eV": 1.23, "magnetic_order": "antiferromagnetic"}, "notes_on_the_results": {"notes": ["HSE06's state is the lower of two that were found with the d or f orbitals filled differently, by 28 meV per atom."]}, "run_times": {"this_property": ["HSE06 single point with band energies, 2 runs (20 atoms, 18 k-points, bands at 8 k-points, spin-polarised): 45 s to 2.1 min each on 32 vCPUs (Intel Xeon).", "PBEsol+U single point, 2 runs (20 atoms, 4 k-points, spin-polarised): 14 to 17 s each on 4 vCPUs (Intel Xeon).", "PBEsol+U search for the lowest filling of the orbitals (20 atoms, 4 k-points, spin-polarised, light settings): 4.8 min on 4 vCPUs (Intel Xeon).", "Together these used 1.9 vCPU-hours."]}}